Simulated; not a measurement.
{"formula": "Tb2Pt9Ge3", "space_group": "C2/c", "property": "orbital make-up of the electronic states", "method": {"name": "r²SCAN, with Löwdin's projections of the states", "program": "our DFT code", "known_error": "In our tests on 61 crystals, our DFT code and VASP agreed within 0.05 eV on a centre and 1 point on a share nine times in ten, but another choice of orbitals often changes a share by 10 to 60% of itself, and typically moves a centre by 0.1 eV, or by 0.3 for an early metal's d and 0.7 for a metal's p."}, "notes": ["Our DFT code projects the states on free atoms' orbitals, made orthogonal by Löwdin's method, and our own script averages over energy, so counts and shares are approximate.", "A shell's centre is the mean energy of the middle 80% of its filled states, over all its element's atoms, and its marks are the means around their 10% and 90% points. Its count includes its share of the bonds, so a formally empty shell has one too.", "Energies are from the Fermi level, and states are counted down to −12 eV, or −17 for Tb 5d, Ge 4s and Ge 4p. A shell may have gaps between its marks, so its centre is a mean and needn't be a level. Weight in a distant band can pull a mark far out, and the centre too.", "Densities of states are of both spins, and are converged to about 5%, except beside narrow peaks and in dips. Those at the Fermi level are averaged over about 0.1 eV, so beside a steep edge they take in its tail.", "The rest of the states lies in shells that aren't named, such as most elements' outer s, or in no orbital, as between the atoms. Most metals' empty p shells aren't projected on, so their neighbours' counts and shares take in part of that weight.", "The d shell of Tb is wide enough to take in part of the neighbours' states, so its weight in the filled states and at the Fermi level can be too high.", "These states are calculated without spin–orbit coupling, which would split Pt 5d.", "The remaining notes are on the crystal's structure and ground state.", "Tb is calculated as trivalent, with its 4f electrons held in the core, so their moment and levels are left out. Its PAW file is pslibrary's, regenerated with an added f projector that was set by agreement with VASP.", "The ground state's values with spin–orbit coupling are our DFT code's without it, plus the changes that VASP finds in r²SCAN, since our DFT code can't add it with our PAW files that hold 4f electrons in the core."], "values": {"filled_shells": {"Tb 5d": {"electrons_per_atom": 2.1, "centre_eV": -3.62, "lower_mark_eV": -7.7, "upper_mark_eV": -0.9}, "Pt 5d": {"electrons_per_atom": 9.0, "centre_eV": -3.65, "lower_mark_eV": -6.0, "upper_mark_eV": -1.6}, "Ge 4s": {"electrons_per_atom": 1.4, "centre_eV": -10.01, "lower_mark_eV": -11.4, "upper_mark_eV": -2.9}, "Ge 4p": {"electrons_per_atom": 2.8, "centre_eV": -4.99, "lower_mark_eV": -7.4, "upper_mark_eV": -1.2}}, "states_at_the_fermi_level_per_eV_per_atom": 0.35, "mean_states_per_eV_per_atom_in_ranges_from_the_fermi_level": {"−1.5 to 0 eV": 0.46, "−0.3 to 0 eV": 0.36, "0 to 0.3 eV": 0.43, "0 to 1.5 eV": 0.41}, "shares_at_the_fermi_level_percent": {"Pt 5d": 52, "Ge 4p": 17, "Tb 5d": 11, "Ge 4s": 4, "the rest": 15}, "states_at_the_fermi_level_per_eV_per_atom_of_its_element": {"Tb 5d": 0.27, "Pt 5d": 0.28, "Ge 4s": 0.067, "Ge 4p": 0.28}}, "structure": {"cell": {"a": 13.422, "b": 7.786, "c": 10.068, "beta": 116.76}, "sites": [["Tb", "8f", 0.169, 0.0852, 0.2514], ["Pt", "4e", 0, 0.3656, 0.25], ["Pt", "8f", 0.0599, 0.0834, 0.9246], ["Pt", "8f", 0.1055, 0.3075, 0.742], ["Pt", "8f", 0.1125, 0.4114, 0.0774], ["Pt", "8f", 0.2224, 0.4189, 0.4209], ["Ge", "4c", 0.25, 0.25, 0], ["Ge", "8f", 0.09, 0.2282, 0.4974]], "relaxed_in": "r²SCAN", "starting_structure": "a calculated one from the Materials Project"}, "ground_state": {"method": "r²SCAN", "program": "our DFT code", "energy_above_hull_meV_per_atom": 19, "magnetic_order_without_4f_moments": "none"}, "notes_on_the_results": {"notes": ["Within 1.5 eV of the Fermi level the density of states, per eV and atom and averaged over about 0.1 eV, is highest (0.86) at the lower end of that range. Within 1.5 eV of the Fermi level it is lowest (0.28) at +0.60 eV."]}, "run_times": {"this_property": ["Our DFT code, r²SCAN single point with density of states (28 atoms, 6×6×6 k-mesh, 11×11×11 k-mesh for the density of states): 5.1 min on 16 vCPUs (AMD EPYC)."]}}